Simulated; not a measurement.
{"formula": "Ag2HfS3", "space_group": "Cmce", "property": "band gap under pressure", "method": {"name": "r²SCAN, from cells of slightly less and more volume with the shape and atoms relaxed, at 0 K", "program": "dft", "known_error": "In our tests of r²SCAN on nine mostly stiff crystals without moments, the gap's dE/d ln V was on average 1.0 eV from the measured one and its dE/dP 7 meV per GPa, though a soft crystal's error per GPa can be many times that."}, "notes": ["The slopes leave out spin–orbit coupling, which can change them.", "The remaining notes are on the crystal's structure and ground state.", "r²SCAN puts Cu's and Ag's filled d levels too high, so such a compound's gap is typically 0.6 to 1.1 eV too narrow, and can close."], "caution": "Some of these results are doubtful; see the notes after them.", "structure": {"cell": {"a": 11.469, "b": 6.66, "c": 12.773}, "sites": [["Ag", "8e", 0.25, 0.1003, 0.25], ["Ag", "8f", 0, 0.0245, 0.1842], ["Hf", "8d", 0.337, 0, 0], ["S", "8f", 0, 0.1137, 0.623], ["S", "16g", 0.174, 0.1727, 0.8962]], "relaxed_in": "r²SCAN", "starting_structure": "a measured one from the Crystallography Open Database"}, "values": {"gap_slope_with_pressure_meV_per_GPa": -11.4, "gap_slope_with_log_volume_eV": 0.87, "least_direct_gap_slope_with_log_volume_eV": 0.2, "hydrostatic_bulk_modulus_GPa": 76.3}, "ground_state": {"method": "r²SCAN", "program": "dft", "energy_above_hull_meV_per_atom": 7, "band_gap_eV": 1.36, "band_gap_with_spin_orbit_eV": 1.34, "magnetic_order": "none"}, "notes_on_the_results": {"notes": ["With 2% less and more volume (steps of 0.02 in ln V), and the shape and atoms relaxed, the pressure changes by +1.60 and −1.45 GPa, which is a bulk modulus of 76.3 GPa. Each 1% of volume changes a by 0.38%, b by 0.18% and c by 0.43%.", "The r²SCAN gap changes by −16 meV when squeezed and by +18 meV when stretched, so dE/d ln V is 0.87 eV and dE/dP is −11.4 meV per GPa.", "The least direct gap changes by −4 meV when squeezed and by +4 meV when stretched, so its dE/d ln V is 0.20 eV and its dE/dP is −2.7 meV per GPa.", "A slope of under 1 eV in the volume is within the method's error, so even its sign is unsure."]}, "run_times": {"this_property": ["r²SCAN relaxation in a fixed cell, 6 runs (24 atoms, 108 k-points): from 19 s (2 steps) to 37 s (4 steps) on 16 vCPUs (AMD EPYC), summing to 2.9 min.", "r²SCAN single point with band energies, 3 runs (24 atoms, 24 k-points): from 11 s (bands at 25 k-points) to 13 s (bands at 26 k-points) on 16 vCPUs (AMD EPYC), summing to 36 s.", "Together these used 55 vCPU-minutes."]}}